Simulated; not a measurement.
{"formula": "Mn(HF2)2", "space_group": "Fddd", "property": "effective masses", "method": {"name": "r²SCAN+U without spin–orbit coupling or phonons, as the bare bands' conductivity masses, averaged over each edge's carriers at 300 K", "program": "The DFT code and BoltzTraP2 26.3.1"}, "notes": ["A carrier's mass is the harmonic mean over directions.", "The distance to the next band is the least at one k-point, among the states within 0.1 eV of the edge.", "The moments are held in their order, which a real crystal may have lost at 300 K. Another order, even of nearly the same energy, can halve or double a heavy mass.", "These masses can depend strongly on the U, and with the same U two codes differed by a quarter in one of our tests. Real carriers in such a crystal may hop as small polarons, which are left out.", "Coordinates of k are in the reciprocal axes of the conventional cell.", "The remaining notes are on the crystal's structure and ground state.", "In our tests on five chlorides and bromides, the gap in r²SCAN with a U was up to 1.5 eV too narrow. We have tested no fluoride, whose gap may be several eV too narrow.", "r²SCAN+U can choose the wrong magnetic order, or give one to a crystal that really has none."], "caution": "Some of these results are doubtful; see the notes after them.", "structure": {"origin_choice": 2, "cell": {"a": 5.436, "b": 9.578, "c": 9.992}, "sites": [["Mn", "8a", 0.125, 0.125, 0.125], ["H", "16g", 0.125, 0.125, 0.5054], ["F", "32h", 0.0388, 0.3013, 0.9917]], "relaxed_in": "r²SCAN+U (U = 1.7 eV on Mn)", "starting_structure": "a calculated one, made by putting other elements into a structure from the Materials Project or the Crystallography Open Database and relaxing it with the learned potential PET-OMat"}, "values": {"electron_mass_mₑ": 0.54, "electron_masses_by_direction_mₑ": {"along a": 0.51, "along b": 0.53, "along c": 0.57}, "electron_density_of_states_mass_mₑ": 0.53, "effective_density_of_conduction_states_at_300_K_per_cm3": 9.8e+18, "conduction_bottom_at": "Γ", "distance_to_the_next_conduction_band_of_its_spin_eV": 0.76, "hole_mass_mₑ": 3.7, "hole_masses_by_direction_mₑ": {"along b": 1.7, "along c": 8.4, "along a": 9.4}, "hole_density_of_states_mass_mₑ": 4.6, "effective_density_of_valence_states_at_300_K_per_cm3": 2.4e+20, "valence_top_at": "zone-boundary point k = (0, 0, 1)", "distance_to_the_next_valence_band_of_its_spin_eV": 0.45}, "ground_state": {"method": "r²SCAN+U", "program": "dft", "energy_above_hull_meV_per_atom": 0, "magnetic_order": "antiferromagnetic"}, "notes_on_the_results": {"on_the_method": {"known_error": "We have no test on magnets or on bands as narrow as its holes', whose masses depend strongly on the functional and the U, and whose real carriers often hop as small polarons."}}, "run_times": {"this_property": ["r²SCAN+U single point with band energies, 5 runs (14 atoms, 7×7×7 k-mesh, spin-polarised): from 13 s (bands at 81 k-points) to 34 s (bands at 320 k-points) on 16 vCPUs (Intel Xeon), summing to 1.9 min.", "BoltzTraP2, band interpolation and Boltzmann transport (14 atoms, 8 bands, 320 irreducible k-points): 11 s on 4 vCPUs (AMD EPYC).", "Together these used 31 vCPU-minutes."]}}